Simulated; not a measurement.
{"film": "amorphous InGaZnO₄ of low density (5.53 g/cm³)", "defect": "an added water molecule", "series": "Water molecules in amorphous InGaZnO₄ of low density (5.53 g/cm³), from site to site", "method": "Plane-wave PAW DFT in our DFT code, at the one k-point (¼, ¼, ¼) and at the film's own fixed lattice. r²SCAN found the structures, with the middle of a smooth cutoff at 330 eV in the searches and then at 540 eV. HSE06, DD-PBE0 and HISS are single points at those structures, at 510 eV. DD-PBE0 has 1/ε∞ = 0.292 of exact exchange, by the film's calculated ε∞, and HISS is a double range-separated hybrid. An even number of electrons was relaxed without spin, and then tested for a lower magnetic state in r²SCAN, but not in the hybrids. \"HSE06, relaxed\" is no single point, but has each structure converged again in HSE06. At each charge DFT relaxed starting structures about the site. Where a first round of those gave a form of the wanted sort, with an even number of electrons, a learned potential proposed more. The lowest form of that sort was taken, which needn't be the lowest in the cell. Where hops were searched, it then settled, step by step, into any lower minimum that it reaches with its charge kept, either over less than 0.2 eV or, if that minimum is no hop away, by a way no higher than its lowest hop. The film wasn't annealed about it. Only the neutral molecule was searched, whole or split into two hydroxyls. For those, each H in turn was also tried on every O within 6 Å of the chosen one, so they needn't be neighbours. The first starts lay within about 3.5 Å of the chosen O, and were followed wherever they relaxed to. No dispersion correction was added, which would lower a molecule's energy in the film. Its turning and rattling are treated as harmonic vibrations, which is crude in a wide void. A formation energy counts from the free molecule at rest. The edges are from a 2×2×2 mesh through Γ. Electrons that spread over more than a quarter of the atoms are the band's, and give no value. Atoms' charges and spins, lengths and harmonic wavenumbers are r²SCAN's, the last with all but the defect's own atoms held. A free energy adds the ideal gases, those atoms' modes and an O₂'s spin states, less the chosen O's three modes for each O of the film that those atoms include or replace, and no other change in the film's vibrations or edges. To see whether the glass itself had relaxed, each of r²SCAN's forms was undone and relaxed, which can miss a gain. A form one hop away wasn't, and may include one. It's the end of a hop that was recorded, and others may end lower. In, Ga and Zn count as bonded to O, F or N within 2.65, 2.35 and 2.5 Å, and to Cl within 0.35 more. Two anions are bonded within 2.1 Å, or 2.3 with Cl. A metal's count of O leaves out an added O₂. Its bond to O is broken or made if it passes that length by 0.15 Å on both sides. Coordinates are in Å from the middle of the defect's anions, or from the O that has most of a lone hole, as are a form's distances to the chosen site and to other forms. The film's change leaves out any atom that is added or taken out, with its bonds.", "film's_making": "The film is modelled by 8 cubic, periodic and stoichiometric cells of 168 atoms, with no surface and no hydrogen of their own. A learned potential cooled each from a melt, at 10 K/ps from 1,900 to 700 K, in a swollen box that it then released, which left it less dense, with wider voids. r²SCAN relaxed the cells to zero pressure, though a cube keeps a shear stress of about 1 GPa, and aged them: it put a vacancy (neutral, and +2) or a proton at each O, or a hydride beside each metal atom, relaxed, undid that and relaxed again, and kept any form that was over 0.04 eV lower with no O–O or metal–metal bond. A wider search can still find lower ones. A sputtered or ALD film isn't made so, and its structure may differ.", "known_errors": "At 30 sites of ten such defects in three compositions, r²SCAN's search was repeated with up to twice the starts and other random shakes. Of their 55 forms, 51 kept their energy within 0.05 eV. The other four differed by 0.3 to 0.5 eV (20 to 35% of r²SCAN's mean gap), two each way, so a search can miss a lower form. In cells four times as large, relaxed again in r²SCAN at the lower cutoff and with no new search, 55 formation energies moved by 0.13 eV, and 39 levels by 0.12 (root mean squares; both about 9% of that gap). Those of charged added O, of two holes and of two trapped electrons moved by up to 0.5. At the same structures, 16 r²SCAN levels differed in VASP by 0.04 eV, and 47 formation energies by 0.08 (root mean squares; 3 and 6% of that gap).", "lab_check": "No energy or level of this defect in an amorphous film was compared with a measurement, so those and their trends with composition are unchecked. In crystals, the enthalpies of making Zn(OH)₂, GaOOH and In(OH)₃ from their metals' oxides and water vapour were compared with measured ones, at 298 K and with r²SCAN's harmonic modes. HSE06's were 20% off (0.14 eV for each H₂O; a root mean square), within our bar of 0.2 eV, DD-PBE0's 19%, HISS's 18% and r²SCAN's 6%. HSE06's changes between metals were off by 97% of the measured changes (0.2 eV), which misses our bar of 50%, mostly as it binds GaOOH's water too weakly. The other hybrids' were about as far off, and r²SCAN's by 25%.", "cell": {"atoms": "In24 Ga24 Zn24 O96", "side_Å": 13.27, "film's_density_g/cm³": 5.53}, "site": "cell 6, site 97, an O that was chosen beside its cell's widest void", "cell's_gap_eV": {"r²SCAN": 1.4, "HSE06": 2.57, "DD-PBE0": 3.68, "HISS": 3.44, "HSE06, relaxed": 2.65}, "charges": [{"charge": "0", "starting_structures": "163", "it_is": "two hydroxyls", "its_anions": [{"atom": "O", "its_metals_(and_how_many_O_each_has)": "Ga at 1.97 Å (5 O), In at 2.15 Å (6 O)", "Bader_charge_e": -1.25}, {"atom": "O", "its_metals_(and_how_many_O_each_has)": "Ga at 1.93 Å (5 O), In at 2.16 Å (5 O)", "Bader_charge_e": -1.29}], "hydrogen": [{"nearest_O_Å": 0.993, "next_O_Å": 1.71, "between_those_O_Å": 2.7, "nearest_O's_metals": "Ga at 1.93 Å (5 O), In at 2.16 Å (5 O)", "other_H_Å": 4.298, "Bader_charge_e": 0.61}, {"nearest_O_Å": 0.964, "next_O_Å": 2.21, "between_those_O_Å": 2.61, "nearest_O's_metals": "Ga at 1.97 Å (5 O), In at 2.15 Å (6 O)", "other_H_Å": 4.298, "Bader_charge_e": 0.58}], "from_the_chosen_site_Å": 3.65, "film's_change": {"furthest_move": "Zn by 0.60 Å", "move_over_0.5_Å": "1 Zn and 1 O", "bonds_broken": "1 Zn–O", "bonds_made": "1 Zn–O"}, "atoms_within_3.5_Å_xyz": "O -0.13 -1.29 -0.40; O 0.13 1.29 0.40; Ga 0.78 0.30 -1.12; H 0.52 -1.99 -0.49; H 0.49 2.22 0.37; O -0.47 0.61 -2.41; In -2.00 1.61 0.58; In -1.54 -2.09 1.02; O 2.19 -0.99 -1.54; O -2.61 -0.27 1.20; O -0.05 -1.41 2.68; Zn 1.51 0.00 2.65; O 2.60 -0.97 1.34; O 2.03 1.72 -1.65", "its_own_atoms'_wavenumbers_cm⁻¹": [3782, 3147, 1196, 991, 974, 526, 472, 434, 395, 310, 241, 176], "formation_energy_eV": {"r²SCAN": -0.95, "HSE06": -0.64, "DD-PBE0": -0.68, "HISS": -0.77, "HSE06, relaxed": -0.63}, "to_add_for_a_free_energy_eV": {"against": "0.01 bar of H₂O", "100 °C": 0.83}, "lowest_form_of_the_other_sort": {"it_is": "a whole molecule", "its_anions": [{"atom": "O", "its_metals_(and_how_many_O_each_has)": "Zn at 2.14 Å (4 O)", "Bader_charge_e": -1.22}], "hydrogen": [{"nearest_O_Å": 0.967, "next_O_Å": 2.68, "between_those_O_Å": 2.87, "nearest_O's_metals": "Zn at 2.14 Å (4 O)", "other_H_Å": 1.571, "Bader_charge_e": 0.61}, {"nearest_O_Å": 0.983, "next_O_Å": 1.86, "between_those_O_Å": 2.79, "nearest_O's_metals": "Zn at 2.14 Å (4 O)", "other_H_Å": 1.571, "Bader_charge_e": 0.63}], "from_the_chosen_site_Å": 2.82, "film's_change": {"furthest_move": "Zn by 0.61 Å", "move_over_0.5_Å": "1 Zn", "bonds_broken": "1 Zn–O"}, "its_own_atoms'_wavenumbers_cm⁻¹": [3749, 3383, 1635, 768, 566, 447, 257, 176, 111], "formation_energy_eV": {"r²SCAN": -0.83, "HSE06": -0.62, "DD-PBE0": -0.62, "HISS": -0.66, "HSE06, relaxed": -0.61}, "to_add_for_a_free_energy_eV": {"against": "0.01 bar of H₂O", "100 °C": 0.8}}}], "two_hydroxyls_over_the_whole_molecule_eV": {"r²SCAN": -0.12, "HSE06": -0.02, "DD-PBE0": -0.06, "HISS": -0.11, "HSE06, relaxed": -0.02}, "note_on_the_runs": "A run of rough relaxations has up to four, with the time of all and the steps of the longest.", "run_times": ["rough r²SCAN relaxations of a search, in our DFT code, 44 runs (168 to 171 atoms): 82 to 5,657 s each on 4 vCPUs (AMD EPYC, Intel Xeon).", "relaxations with a learned potential, and not DFT (171 atoms): 6 s on one shared H100.", "r²SCAN relaxation and single point, in our DFT code, 3 runs (168 to 171 atoms): 211 to 603 s each on 8 vCPUs (AMD EPYC, Intel Xeon).", "single points in HSE06, DD-PBE0, HISS, with the search for lower states, in our DFT code, 2 runs (171 atoms): 42 to 49 s each on one H100.", "HSE06 relaxation and single point, in our DFT code, 2 runs (171 atoms): 25 to 58 s each on one H100.", "r²SCAN force constants by finite differences, in our DFT code, 3 runs (168 to 171 atoms): 283 to 759 s each on 8 vCPUs (AMD EPYC, Intel Xeon).", "the molecule H₂O in each method, with its modes, in our DFT code (3 atoms): 163 s on 8 vCPUs (AMD EPYC).", "rough r²SCAN relaxations of a search, in our DFT code (168 atoms): 55 s on 8 vCPUs (AMD EPYC).", "single points in HSE06, DD-PBE0, HISS, with the search for lower states, in our DFT code (168 atoms): 51 s on one H200.", "HSE06 relaxation and single point, in our DFT code (168 atoms): 20 s on one H200.", "single points in r²SCAN, HSE06, DD-PBE0, HISS, with the search for lower states, in our DFT code (168 atoms): 166 s on one H200.", "single points in HSE06, with the search for lower states, in our DFT code (168 atoms): 36 s on one H200."]}